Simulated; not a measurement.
{"formula": "FrSr2Ta3O10", "space_group": "P4/mmm", "property": "electric field gradients and quadrupole couplings", "method": {"name": "r²SCAN", "program": "dft", "known_error": "In our tests on 74 crystals, 83 quadrupole couplings of various elements lay typically 10% from the measured ones, and within 25% four times in five, though small ones can be far off."}, "notes": ["The gradients are for atoms at rest. Vzz is the tensor's principal value of largest size. A coupling is the size of eQVzz/h, for the isotope's tabulated quadrupole moment Q (Stone, IAEA, INDC(NDS)-0833, 2021). A site's number counts its element's sites in the structure's order.", "Spin–orbit coupling is left out, which can move the gradients at and beside Ta. In our tests it moved some heavy elements' by next to nothing, and Bi's in Bi₂Se₃ by over half.", "We haven't compared a gradient at Fr with measurement, so the known error doesn't cover it.", "The remaining notes are on the crystal's structure and ground state.", "Nearly all the compounds of Fr from which the hull is built are copies of like elements' compounds, so a missing competing phase is likelier than usual.", "The gap in r²SCAN is typically 20 to 30% too narrow, by our tests."], "values": {"sites": {"Fr": {"Vzz_1e21_V_per_m2": 3.82, "asymmetry": 0.0}, "Sr": {"Vzz_1e21_V_per_m2": 1.83, "asymmetry": 0.0, "isotope": "87Sr", "quadrupole_coupling_size_MHz": 13.5, "highest_NQR_line_MHz": 2.25}, "Ta1": {"Vzz_1e21_V_per_m2": -17.3, "asymmetry": 0.0, "isotope": "181Ta", "quadrupole_coupling_size_MHz": 1323, "highest_NQR_line_MHz": 283}, "Ta2": {"Vzz_1e21_V_per_m2": 0.69, "asymmetry": 0.0, "isotope": "181Ta", "quadrupole_coupling_size_MHz": 53.0, "highest_NQR_line_MHz": 11.4}, "O1": {"Vzz_1e21_V_per_m2": -1.64, "asymmetry": 0.33, "Vzz_axis": "along c", "isotope": "17O", "quadrupole_coupling_size_MHz": 1.01, "highest_NQR_line_MHz": 0.298}, "O2": {"Vzz_1e21_V_per_m2": -3.46, "asymmetry": 0.0, "Vzz_axis": "along c (towards a neighbouring Ta)", "isotope": "17O", "quadrupole_coupling_size_MHz": 2.14, "highest_NQR_line_MHz": 0.642}, "O3": {"Vzz_1e21_V_per_m2": -0.082, "asymmetry": 0.0, "Vzz_axis": "along c (towards a neighbouring Ta)", "isotope": "17O", "quadrupole_coupling_size_MHz": 0.051, "highest_NQR_line_MHz": 0.015}, "O4": {"Vzz_1e21_V_per_m2": 3.61, "asymmetry": 0.56, "Vzz_axis": "at right angles to c (towards a neighbouring Ta)", "isotope": "17O", "quadrupole_coupling_size_MHz": 2.24, "highest_NQR_line_MHz": 0.636}}}, "structure": {"cell": {"a": 3.94, "c": 15.601}, "sites": [["Fr", "1a", 0, 0, 0], ["Sr", "2g", 0, 0, 0.357], ["Ta", "1d", 0.5, 0.5, 0.5], ["Ta", "2h", 0.5, 0.5, 0.2214], ["O", "2e", 0, 0.5, 0.5], ["O", "2h", 0.5, 0.5, 0.1079], ["O", "2h", 0.5, 0.5, 0.3748], ["O", "4i", 0, 0.5, 0.2474]], "relaxed_in": "r²SCAN", "starting_structure": "a guess, made by putting other elements into another crystal's structure, with its cell estimated from like compounds, by learned potentials and a fit to DFT's volumes"}, "ground_state": {"method": "r²SCAN", "program": "dft", "energy_above_hull_meV_per_atom": 0, "magnetic_order": "none"}, "notes_on_the_results": {"notes": ["By Löwdin's projections, O1's p orbital along the axis of Vzz holds 1.69 electrons, and the two across it 1.65 each on average; O2's p orbital along the axis of Vzz holds 1.66 electrons, and the two across it 1.62 each on average; O4's p orbital along the axis of Vzz holds 1.60 electrons, and the two across it 1.70 each on average. These counts move charge from anions to cations, so they compare only between sites with like neighbours, and to about 0.03 electron. In our tests an imbalance of under 0.2 electron followed the gradient poorly."]}, "run_times": {"this_property": ["r²SCAN single point with electric field gradients (16 atoms, 196 k-points): 31 s on 4 vCPUs (Intel Xeon).", "r²SCAN single point (16 atoms, 196 k-points): 35 s on 4 vCPUs (Intel Xeon).", "Together these used 4.4 vCPU-minutes."]}}